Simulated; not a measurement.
{"material": "amorphous ZrO₂ on Si₃Ge", "family": "amorphous insulators on silicon, germanium and other cubic channels", "design": {"channel": "Si3Ge", "host": "Zr", "guest": null, "share": 0.2, "nitrogen": 0}, "what": "one periodic stack of amorphous ZrO₂ and Si₃Ge(001), with two interfaces", "formula": "Zr38Ge24O92Si64", "method": "A stack is periodic, with two abrupt interfaces on Si₃Ge(001), and has no native oxide, interlayer, hydrogen or fixed charge. The insulator has just enough extra anions to take the electrons of the faces' cut bonds. The channel is an unstrained, ordered cell of eight atoms, and not a random alloy. The insulator was melted and quenched between the faces by the learned potential PET-MAD, with every mass set to 25 u, under restraints that keep the channel whole, its back bonds free of anions, the anions apart and the film unpolarised. Then r²SCAN relaxed it for up to about eight steps at one k-point, with the channel's inner planes held, and lined up the two sides by the potentials at their atoms. The insulator's edges are medians over 6 cells of the glass alone, which PET-MAD quenched and r²SCAN relaxed. They are from PBE0 with 1/ε∞ of exact exchange, in one snapshot of PET-MAD's zero-point and 300 K vibrations. The channel's edges are HSE06's at r²SCAN's lattice, with the valence edge raised as spin–orbit coupling raises r²SCAN's. The code is our DFT code, but for the channel's lattice and spin–orbit shift and the glass's ε∞, which are VASP's.", "check_against_measurements": {"summary": "This method failed its check, against internal photoemission from one group on 12 channels and photoemission from seven groups on silicon. Between channels, a change in the insulator's conduction edge over the channel's valence edge was 0.68 eV off (root mean square), where 0.5 was allowed and predicting no change gives 0.70. A change of insulator was 0.69 eV off for electrons, against 0.64, and 0.87 for holes, against 0.92. Without silica, both were about twice as far off as predicting no change. Against internal photoemission, the conduction edges of insulators other than silica lay 0.5 eV too low on silicon, on average, and 0.5 eV too high on germanium. Barriers for holes were 0.7 eV too high on average, and Al₂O₃'s and HfO₂'s on silicon 0.9 to 2.3 eV too high. Nine of the alloy channels weren't compared, SiGe among them. The channel's gap, which the barrier for electrons subtracts, is unchecked, as are the density, the permittivity and the bonds.", "properties": {}}, "caveats": ["The potential feels no long-range field, and it sets where the ions near the interface end up, and so the interface's dipole. Melting eight pairs again in r²SCAN moved their mean barriers by up to 0.7 eV, and the standard errors leave that out.", "A stack has a gap if r²SCAN gives it over 0.3 eV at its one k-point. The others are averaged in, and the mean is unsound if they are the majority.", "By our own rule, a cell is partly crystallised if its cations' strongest Bragg peak is over half a perfect crystal's. Glassy ones have 0.15 to 0.4 of it, and some lie between.", "The hybrid's gaps of these glasses can miss those of real films by about 2 eV either way. Silica's is 9.9 eV against a measured 8.9 (Afanas'ev and Stesmans, 2000)."], "against_photoemission": "This very pair wasn't compared. In the check's ZrO₂ on Si, the insulator's conduction edge over the channel's valence edge is 0.57 eV below the median of 3 series of measurements (whose values span 1.0 eV), and the barrier for holes is 0.30 eV above the median of 3 series of measurements (whose values span 0.6 eV). This design may miss by another amount.", "this_stack": {"electron_barrier_ev": null, "hole_barrier_ev": null, "r2scan_gap_at_one_k_point_ev": 0.739}, "mean_of_all_stacks": {"electron_barrier_ev": null, "hole_barrier_ev": null, "percent_with_a_gap": 100.0}, "partly_crystallised": false, "strongest_bragg_peak_of_the_cations": 0.355, "mean_atom_of_the_channel_faces": {"bonds_to_insulator_anions": 2.062, "bonds_to_insulator_cations": 0.062, "bonds_along_the_face": 0.0, "share_with_under_four_bonds": 0.062}, "largest_force_left_ev_angstrom": 0.057, "quench_ps": 13.8, "structure_from_learned_potential": {"lattice_angstrom": [[10.99, 0.0, 0.0], [0.0, 10.99, 0.0], [0.0, 0.0, 30.15]], "sites_fractional": [["Si", 0.9762, 0.9842, 0.4556], ["Si", 0.2761, 0.2705, 0.4559], ["Si", 0.9859, 0.4669, 0.4592], ["Si", 0.2841, 0.7748, 0.4555], ["Si", 0.4827, 0.9813, 0.4531], ["Si", 0.7776, 0.2605, 0.4633], ["Si", 0.4736, 0.4836, 0.4573], ["Si", 0.7808, 0.7668, 0.463], ["Ge", 0.1254, 0.368, 0.4112], ["Si", 0.3792, 0.1272, 0.4099], ["Ge", 0.1262, 0.8738, 0.4137], ["Si", 0.3803, 0.6282, 0.41], ["Ge", 0.6267, 0.37, 0.4173], ["Si", 0.8721, 0.1249, 0.4112], ["Ge", 0.6292, 0.8632, 0.4142], ["Si", 0.8812, 0.6205, 0.4161], ["Si", 0.9983, 0.2467, 0.365], ["Ge", 0.2487, 0.0024, 0.3652], ["Si", 0.0007, 0.7463, 0.3671], ["Ge", 0.2492, 0.502, 0.3653], ["Si", 0.5046, 0.2511, 0.3657], ["Ge", 0.7466, 0.9984, 0.3657], ["Si", 0.5036, 0.7487, 0.3645], ["Ge", 0.75, 0.5011, 0.368], ["Si", 0.1236, 0.1264, 0.3189], ["Si", 0.3764, 0.3736, 0.3189], ["Si", 0.1236, 0.6264, 0.3189], ["Si", 0.3764, 0.8736, 0.3189], ["Si", 0.6236, 0.1264, 0.3189], ["Si", 0.8764, 0.3736, 0.3189], ["Si", 0.6236, 0.6264, 0.3189], ["Si", 0.8764, 0.8736, 0.3189], ["Si", 0.9986, 0.0014, 0.2744], ["Si", 0.2514, 0.2486, 0.2744], ["Si", 0.9986, 0.5014, 0.2744], ["Si", 0.2514, 0.7486, 0.2744], ["Si", 0.4986, 0.0014, 0.2744], ["Si", 0.7514, 0.2486, 0.2744], ["Si", 0.4986, 0.5014, 0.2744], ["Si", 0.7514, 0.7486, 0.2744], ["Ge", 0.1236, 0.3736, 0.2288], ["Si", 0.3764, 0.1264, 0.2288], ["Ge", 0.1236, 0.8736, 0.2288], ["Si", 0.3764, 0.6264, 0.2288], ["Ge", 0.6236, 0.3736, 0.2288], ["Si", 0.8764, 0.1264, 0.2288], ["Ge", 0.6236, 0.8736, 0.2288], ["Si", 0.8764, 0.6264, 0.2288], ["Si", 0.9986, 0.2486, 0.1823], ["Ge", 0.2514, 0.0014, 0.1823], ["Si", 0.9986, 0.7486, 0.1823], ["Ge", 0.2514, 0.5014, 0.1823], ["Si", 0.4986, 0.2486, 0.1823], ["Ge", 0.7514, 0.0014, 0.1823], ["Si", 0.4986, 0.7486, 0.1823], ["Ge", 0.7514, 0.5014, 0.1823], ["Si", 0.1236, 0.1264, 0.1367], ["Si", 0.3764, 0.3736, 0.1367], ["Si", 0.1236, 0.6264, 0.1367], ["Si", 0.3764, 0.8736, 0.1367], ["Si", 0.6236, 0.1264, 0.1367], ["Si", 0.8764, 0.3736, 0.1367], ["Si", 0.6236, 0.6264, 0.1367], ["Si", 0.8764, 0.8736, 0.1367], ["Si", 0.0087, 0.994, 0.0912], ["Si", 0.2479, 0.252, 0.0949], ["Si", 0.9966, 0.5051, 0.0889], ["Si", 0.2506, 0.7528, 0.0905], ["Si", 0.4999, 0.0025, 0.0921], ["Si", 0.7574, 0.2451, 0.0888], ["Si", 0.5032, 0.5006, 0.0916], ["Si", 0.7539, 0.7499, 0.0898], ["Ge", 0.1238, 0.3696, 0.0474], ["Si", 0.3769, 0.138, 0.0508], ["Ge", 0.1185, 0.8632, 0.0398], ["Si", 0.3886, 0.6362, 0.0481], ["Ge", 0.6214, 0.3665, 0.0425], ["Si", 0.8968, 0.1237, 0.0446], ["Ge", 0.6196, 0.8728, 0.0457], ["Si", 0.891, 0.6445, 0.039], ["Si", 0.0395, 0.2253, 0.9965], ["Ge", 0.2536, 0.0199, 0.0013], ["Si", 0.9537, 0.7537, 0.9682], ["Ge", 0.2702, 0.4917, 0.0073], ["Si", 0.4647, 0.2692, 0.9975], ["Ge", 0.7765, 0.9835, 0.0013], ["Si", 0.5134, 0.7391, 0.9908], ["Ge", 0.7333, 0.5241, 0.0009], ["O", 0.7638, 0.4603, 0.5414], ["Zr", 0.4837, 0.22, 0.7899], ["O", 0.7523, 0.8769, 0.6048], ["O", 0.1116, 0.5836, 0.7539], ["Zr", 0.5727, 0.6808, 0.9039], ["O", 0.2322, 0.73, 0.5962], ["O", 0.1562, 0.0991, 0.8586], ["O", 0.9942, 0.1233, 0.7814], ["O", 0.2293, 0.2156, 0.5028], ["O", 0.9403, 0.277, 0.8612], ["O", 0.5059, 0.8556, 0.7907], ["Zr", 0.104, 0.7073, 0.807], ["O", 0.8418, 0.999, 0.8413], ["O", 0.6772, 0.3836, 0.6154], ["Zr", 0.6211, 0.4157, 0.856], ["O", 0.6131, 0.3506, 0.7884], ["Zr", 0.5848, 0.9622, 0.7374], ["Zr", 0.825, 0.3149, 0.5721], ["O", 0.0406, 0.2215, 0.6676], ["O", 0.7837, 0.1724, 0.6865], ["O", 0.3506, 0.5946, 0.7028], ["Zr", 0.4361, 0.684, 0.7559], ["Zr", 0.6321, 0.2532, 0.664], ["Zr", 0.3065, 0.6049, 0.636], ["O", 0.5041, 0.2979, 0.5525], ["O", 0.2888, 0.0107, 0.6524], ["O", 0.4742, 0.5463, 0.8734], ["O", 0.4413, 0.7538, 0.6251], ["O", 0.8611, 0.5446, 0.7157], ["O", 0.5462, 0.0531, 0.4943], ["O", 0.1585, 0.3264, 0.8277], ["O", 0.2123, 0.4803, 0.588], ["O", 0.1924, 0.5753, 0.9656], ["O", 0.461, 0.2254, 0.6368], ["Zr", 0.0569, 0.9377, 0.8784], ["Zr", 0.0106, 0.6595, 0.6998], ["O", 0.6323, 0.0574, 0.8785], ["O", 0.3676, 0.3829, 0.4694], ["O", 0.1287, 0.5316, 0.6689], ["O", 0.852, 0.3342, 0.7617], ["O", 0.3281, 0.2717, 0.7523], ["Zr", 0.9257, 0.9402, 0.7788], ["O", 0.5047, 0.1823, 0.9574], ["O", 0.1137, 0.8068, 0.6826], ["O", 0.2311, 0.862, 0.8803], ["O", 0.2742, 0.3476, 0.6693], ["Zr", 0.2351, 0.4531, 0.7333], ["O", 0.5185, 0.5392, 0.5048], ["O", 0.7066, 0.7585, 0.8624], ["O", 0.6106, 0.6254, 0.9771], ["Zr", 0.234, 0.7068, 0.9242], ["O", 0.443, 0.4997, 0.6073], ["O", 0.5096, 0.1401, 0.7144], ["Zr", 0.8536, 0.6337, 0.8694], ["Zr", 0.9451, 0.2119, 0.7245], ["O", 0.3573, 0.9747, 0.9587], ["Zr", 0.14, 0.6279, 0.5454], ["O", 0.381, 0.8817, 0.471], ["O", 0.9965, 0.7261, 0.5557], ["O", 0.6612, 0.3998, 0.6992], ["O", 0.6514, 0.6424, 0.6873], ["O", 0.9112, 0.419, 0.6235], ["O", 0.9689, 0.78, 0.853], ["Zr", 0.7147, 0.4864, 0.7574], ["O", 0.2301, 0.3629, 0.9058], ["O", 0.2396, 0.7062, 0.5001], ["O", 0.4098, 0.706, 0.9478], ["Zr", 0.9742, 0.3862, 0.8095], ["O", 0.0744, 0.8069, 0.94], ["O", 0.8767, 0.8799, 0.469], ["O", 0.9977, 0.2565, 0.5707], ["Zr", 0.5307, 0.0096, 0.9334], ["Zr", 0.1046, 0.9808, 0.6744], ["Zr", 0.655, 0.9234, 0.8339], ["Zr", 0.7706, 0.5294, 0.6549], ["O", 0.6983, 0.5487, 0.8993], ["O", 0.6762, 0.6357, 0.6007], ["O", 0.5825, 0.6016, 0.7764], ["O", 0.3787, 0.3831, 0.9836], ["O", 0.8625, 0.8679, 0.9728], ["O", 0.0515, 0.5124, 0.5042], ["O", 0.189, 0.0912, 0.7239], ["Zr", 0.3641, 0.3335, 0.5951], ["O", 0.7491, 0.727, 0.5137], ["O", 0.1514, 0.1379, 0.9757], ["O", 0.492, 0.8205, 0.7085], ["O", 0.7407, 0.903, 0.7696], ["O", 0.8898, 0.3571, 0.4726], ["O", 0.9014, 0.6527, 0.9331], ["Zr", 0.0974, 0.2424, 0.8977], ["O", 0.2885, 0.7598, 0.7911], ["O", 0.331, 0.5088, 0.7862], ["O", 0.2218, 0.6176, 0.8669], ["O", 0.4851, 0.8814, 0.8742], ["Zr", 0.606, 0.7799, 0.6515], ["O", 0.7412, 0.2144, 0.5148], ["Zr", 0.0881, 0.3566, 0.628], ["O", 0.7245, 0.1514, 0.6024], ["Zr", 0.1784, 0.1625, 0.7916], ["O", 0.9729, 0.0711, 0.9119], ["O", 0.7041, 0.2884, 0.8865], ["O", 0.7237, 0.0619, 0.9524], ["Zr", 0.3081, 0.4481, 0.8556], ["O", 0.0182, 0.0511, 0.5006], ["O", 0.4897, 0.9995, 0.5835], ["Zr", 0.8209, 0.0204, 0.6439], ["Zr", 0.3329, 0.1764, 0.69], ["O", 0.584, 0.8373, 0.9527], ["O", 0.987, 0.2896, 0.9525], ["O", 0.9724, 0.766, 0.7585], ["Zr", 0.5981, 0.4994, 0.5618], ["O", 0.6801, 0.9406, 0.6798], ["O", 0.784, 0.4941, 0.8225], ["O", 0.2157, 0.2305, 0.5971], ["O", 0.8905, 0.6712, 0.6416], ["Zr", 0.8038, 0.1348, 0.8927], ["Zr", 0.125, 0.1274, 0.5458], ["Zr", 0.3449, 0.9045, 0.829], ["O", 0.595, 0.0767, 0.7927], ["O", 0.9898, 0.9992, 0.6224], ["Zr", 0.5818, 0.1288, 0.5515], ["O", 0.4463, 0.3143, 0.846], ["Zr", 0.8283, 0.7348, 0.575], ["Zr", 0.3387, 0.9064, 0.5998], ["O", 0.9376, 0.0056, 0.7102], ["O", 0.0866, 0.328, 0.7499], ["O", 0.221, 0.9805, 0.5602], ["O", 0.1019, 0.915, 0.8079], ["O", 0.3465, 0.0739, 0.8024], ["O", 0.0022, 0.5562, 0.8339]]}, "structure_after_r2scan": {"lattice_angstrom": [[10.99, 0.0, 0.0], [0.0, 10.99, 0.0], [0.0, 0.0, 30.15]], "sites_fractional": [["Si", 0.9711, 0.9867, 0.4536], ["Si", 0.272, 0.27, 0.4619], ["Si", 0.9784, 0.4688, 0.4567], ["Si", 0.2779, 0.7745, 0.4561], ["Si", 0.48, 0.9762, 0.452], ["Si", 0.7681, 0.2674, 0.4616], ["Si", 0.4696, 0.4829, 0.456], ["Si", 0.7772, 0.7717, 0.4603], ["Ge", 0.1213, 0.3621, 0.4132], ["Si", 0.3744, 0.1277, 0.4132], ["Ge", 0.1226, 0.8747, 0.4137], ["Si", 0.3754, 0.6291, 0.4107], ["Ge", 0.6194, 0.3707, 0.4156], ["Si", 0.8663, 0.1278, 0.4112], ["Ge", 0.6256, 0.8632, 0.4122], ["Si", 0.8788, 0.6246, 0.4149], ["Si", 0.9964, 0.2446, 0.3646], ["Ge", 0.2482, 0.0029, 0.3656], ["Si", 0.0003, 0.7469, 0.366], ["Ge", 0.2471, 0.4985, 0.3659], ["Si", 0.4994, 0.2478, 0.3657], ["Ge", 0.7457, 0.9988, 0.3647], ["Si", 0.5003, 0.7459, 0.3639], ["Ge", 0.749, 0.5013, 0.3672], ["Si", 0.1236, 0.1264, 0.3189], ["Si", 0.3764, 0.3736, 0.3189], ["Si", 0.1236, 0.6264, 0.3189], ["Si", 0.3764, 0.8736, 0.3189], ["Si", 0.6236, 0.1264, 0.3189], ["Si", 0.8764, 0.3736, 0.3189], ["Si", 0.6236, 0.6264, 0.3189], ["Si", 0.8764, 0.8736, 0.3189], ["Si", 0.9986, 0.0014, 0.2744], ["Si", 0.2514, 0.2486, 0.2744], ["Si", 0.9986, 0.5014, 0.2744], ["Si", 0.2514, 0.7486, 0.2744], ["Si", 0.4986, 0.0014, 0.2744], ["Si", 0.7514, 0.2486, 0.2744], ["Si", 0.4986, 0.5014, 0.2744], ["Si", 0.7514, 0.7486, 0.2744], ["Ge", 0.1236, 0.3736, 0.2288], ["Si", 0.3764, 0.1264, 0.2288], ["Ge", 0.1236, 0.8736, 0.2288], ["Si", 0.3764, 0.6264, 0.2288], ["Ge", 0.6236, 0.3736, 0.2288], ["Si", 0.8764, 0.1264, 0.2288], ["Ge", 0.6236, 0.8736, 0.2288], ["Si", 0.8764, 0.6264, 0.2288], ["Si", 0.9986, 0.2486, 0.1823], ["Ge", 0.2514, 0.0014, 0.1823], ["Si", 0.9986, 0.7486, 0.1823], ["Ge", 0.2514, 0.5014, 0.1823], ["Si", 0.4986, 0.2486, 0.1823], ["Ge", 0.7514, 0.0014, 0.1823], ["Si", 0.4986, 0.7486, 0.1823], ["Ge", 0.7514, 0.5014, 0.1823], ["Si", 0.1236, 0.1264, 0.1367], ["Si", 0.3764, 0.3736, 0.1367], ["Si", 0.1236, 0.6264, 0.1367], ["Si", 0.3764, 0.8736, 0.1367], ["Si", 0.6236, 0.1264, 0.1367], ["Si", 0.8764, 0.3736, 0.1367], ["Si", 0.6236, 0.6264, 0.1367], ["Si", 0.8764, 0.8736, 0.1367], ["Si", 0.0057, 0.9952, 0.0912], ["Si", 0.2446, 0.2536, 0.0947], ["Si", 0.9961, 0.5057, 0.0884], ["Si", 0.2488, 0.753, 0.0916], ["Si", 0.4979, 0.0032, 0.0921], ["Si", 0.7537, 0.2453, 0.0886], ["Si", 0.5018, 0.501, 0.0905], ["Si", 0.7506, 0.7542, 0.0893], ["Ge", 0.1152, 0.3648, 0.046], ["Si", 0.3674, 0.1319, 0.051], ["Ge", 0.1083, 0.8533, 0.0419], ["Si", 0.3778, 0.6316, 0.0473], ["Ge", 0.6133, 0.3573, 0.0406], ["Si", 0.8867, 0.1189, 0.0437], ["Ge", 0.61, 0.8704, 0.0438], ["Si", 0.8933, 0.6525, 0.0386], ["Si", 0.0288, 0.2176, 0.9961], ["Ge", 0.2398, 0.0109, 0.0038], ["Si", 0.9244, 0.7414, 0.9658], ["Ge", 0.2615, 0.4851, 0.0069], ["Si", 0.4506, 0.262, 0.9976], ["Ge", 0.7641, 0.9807, 0.9995], ["Si", 0.4962, 0.735, 0.9906], ["Ge", 0.7126, 0.5362, 0.008], ["O", 0.7741, 0.4856, 0.5546], ["Zr", 0.4528, 0.2122, 0.7864], ["O", 0.7387, 0.8433, 0.6064], ["O", 0.0864, 0.5782, 0.7515], ["Zr", 0.5452, 0.6732, 0.9027], ["O", 0.2115, 0.7144, 0.5974], ["O", 0.1218, 0.0905, 0.8539], ["O", 0.9657, 0.1134, 0.7759], ["O", 0.239, 0.2285, 0.5151], ["O", 0.9088, 0.2703, 0.8584], ["O", 0.4749, 0.8474, 0.7891], ["Zr", 0.073, 0.6981, 0.8055], ["O", 0.8146, 0.9882, 0.8384], ["O", 0.657, 0.3601, 0.611], ["Zr", 0.5899, 0.4088, 0.8515], ["O", 0.5809, 0.3436, 0.7838], ["Zr", 0.5535, 0.9508, 0.7343], ["Zr", 0.8175, 0.3129, 0.5706], ["O", 0.029, 0.1996, 0.6673], ["O", 0.7568, 0.1585, 0.6809], ["O", 0.3261, 0.5831, 0.7014], ["Zr", 0.4046, 0.6726, 0.7562], ["Zr", 0.6006, 0.237, 0.6616], ["Zr", 0.2887, 0.5867, 0.6347], ["O", 0.4912, 0.2899, 0.5471], ["O", 0.2655, 0.9945, 0.6495], ["O", 0.4429, 0.5398, 0.8719], ["O", 0.4212, 0.7389, 0.6246], ["O", 0.8389, 0.5276, 0.7142], ["O", 0.552, 0.0421, 0.493], ["O", 0.1261, 0.3193, 0.8243], ["O", 0.19, 0.4632, 0.5856], ["O", 0.1815, 0.5646, 0.9641], ["O", 0.4313, 0.2252, 0.6302], ["Zr", 0.0257, 0.9291, 0.8761], ["Zr", 0.9825, 0.6469, 0.6976], ["O", 0.6058, 0.0462, 0.8766], ["O", 0.3596, 0.3886, 0.4712], ["O", 0.104, 0.5221, 0.6669], ["O", 0.8184, 0.3204, 0.7582], ["O", 0.2977, 0.2622, 0.7491], ["Zr", 0.895, 0.9298, 0.7747], ["O", 0.488, 0.175, 0.9568], ["O", 0.0747, 0.8003, 0.6795], ["O", 0.2013, 0.8587, 0.8792], ["O", 0.2453, 0.3452, 0.6703], ["Zr", 0.206, 0.4428, 0.7319], ["O", 0.5241, 0.5317, 0.5035], ["O", 0.6786, 0.7512, 0.8602], ["O", 0.5937, 0.6188, 0.9767], ["Zr", 0.2122, 0.6993, 0.9238], ["O", 0.4187, 0.4814, 0.6004], ["O", 0.4782, 0.1321, 0.709], ["Zr", 0.8239, 0.6235, 0.867], ["Zr", 0.9127, 0.2021, 0.7195], ["O", 0.3405, 0.9655, 0.9594], ["Zr", 0.1252, 0.6239, 0.544], ["O", 0.3777, 0.8793, 0.4715], ["O", 0.9748, 0.7105, 0.5544], ["O", 0.632, 0.385, 0.6949], ["O", 0.6393, 0.6261, 0.6901], ["O", 0.8873, 0.3829, 0.6322], ["O", 0.9409, 0.7677, 0.8529], ["Zr", 0.6831, 0.4799, 0.7527], ["O", 0.2067, 0.3494, 0.9024], ["O", 0.2301, 0.7097, 0.5014], ["O", 0.3903, 0.6985, 0.9474], ["Zr", 0.9398, 0.377, 0.8055], ["O", 0.0489, 0.7897, 0.9394], ["O", 0.8719, 0.8847, 0.4701], ["O", 0.99, 0.2604, 0.5698], ["Zr", 0.5095, 0.0021, 0.9337], ["Zr", 0.0783, 0.9748, 0.6711], ["Zr", 0.6253, 0.9137, 0.8314], ["Zr", 0.749, 0.5084, 0.6524], ["O", 0.668, 0.5389, 0.8949], ["O", 0.6404, 0.618, 0.6036], ["O", 0.5512, 0.591, 0.7765], ["O", 0.3695, 0.3783, 0.9821], ["O", 0.8412, 0.8622, 0.9692], ["O", 0.0483, 0.5081, 0.5016], ["O", 0.1706, 0.075, 0.7217], ["Zr", 0.3325, 0.3187, 0.5807], ["O", 0.7352, 0.7274, 0.5096], ["O", 0.1366, 0.1245, 0.9774], ["O", 0.4703, 0.8006, 0.708], ["O", 0.7093, 0.8944, 0.7664], ["O", 0.874, 0.3694, 0.4729], ["O", 0.8671, 0.641, 0.9312], ["Zr", 0.068, 0.2353, 0.8934], ["O", 0.2578, 0.7531, 0.7911], ["O", 0.3031, 0.5015, 0.7844], ["O", 0.1928, 0.6106, 0.8661], ["O", 0.4578, 0.8709, 0.8726], ["Zr", 0.587, 0.7599, 0.6521], ["O", 0.7291, 0.2292, 0.514], ["Zr", 0.0717, 0.346, 0.6307], ["O", 0.7091, 0.1287, 0.5969], ["Zr", 0.1494, 0.1549, 0.7871], ["O", 0.9458, 0.0658, 0.9093], ["O", 0.6732, 0.2789, 0.8805], ["O", 0.7036, 0.0563, 0.9505], ["Zr", 0.2796, 0.4423, 0.8538], ["O", 0.0191, 0.0609, 0.4971], ["O", 0.4659, 0.9936, 0.5804], ["Zr", 0.7957, 0.9999, 0.6387], ["Zr", 0.3016, 0.1699, 0.6831], ["O", 0.5638, 0.8287, 0.9507], ["O", 0.9782, 0.2816, 0.9515], ["O", 0.9398, 0.7548, 0.7567], ["Zr", 0.5775, 0.4799, 0.5626], ["O", 0.6467, 0.932, 0.6761], ["O", 0.7558, 0.4853, 0.8176], ["O", 0.1997, 0.2097, 0.6035], ["O", 0.871, 0.6404, 0.638], ["Zr", 0.7749, 0.1266, 0.8895], ["Zr", 0.1105, 0.1179, 0.5488], ["Zr", 0.3169, 0.8975, 0.8285], ["O", 0.5635, 0.0679, 0.7893], ["O", 0.9682, 0.0, 0.6173], ["Zr", 0.5677, 0.1196, 0.5502], ["O", 0.4178, 0.3081, 0.8423], ["Zr", 0.8045, 0.6972, 0.5704], ["Zr", 0.3215, 0.8924, 0.5981], ["O", 0.9087, 0.9927, 0.7057], ["O", 0.0537, 0.3215, 0.746], ["O", 0.1996, 0.9666, 0.5592], ["O", 0.0656, 0.9025, 0.8059], ["O", 0.316, 0.0673, 0.8016], ["O", 0.9725, 0.546, 0.831]]}, "definitions": "The barrier for holes is the channel's valence edge less the insulator's, and that for electrons is the insulator's conduction edge less the channel's. By our own rule, the glass's valence edge passes over one filled level for every 20 anions, which in oxides usually puts it 0.2 to 0.7 eV under the highest, and with nitrogen can put it further. Its conduction edge passes over up to as many empty levels that are spread over fewer than ten atoms.", "notes_on_the_results": {"why_null": "On silicon, melts by this potential put the conduction edges of Al₂O₃, AlN and ZrO₂ 0.9 to 1.7 eV below those from internal photoemission. Si₃Ge wasn't compared, but its faces are mostly silicon, so its barriers are left null too where the cations are mostly Al or mostly Zr."}, "run_times": ["r²SCAN and HSE06 on the channel's crystal in our DFT code (8 atoms): 120 s on 16 vCPUs (Intel Xeon).", "melt, quench and vibrations of the glass with PET-MAD, 6 runs (99 atoms): 888 to 1,535 s each on 4 vCPUs (AMD EPYC, Intel Xeon).", "r²SCAN relaxation of the glass in our DFT code, 6 runs (99 atoms): 70 to 394 s each on 16 vCPUs (AMD EPYC, Intel Xeon).", "levels of the glass in our DFT code, once with HSE06 and twice with dielectric-dependent PBE0, 6 runs (99 atoms): 195 to 486 s each on 16 vCPUs (AMD EPYC, Intel Xeon).", "melt and quench of the insulator on the channel with PET-MAD, 10 runs (218 atoms): 544 to 1,538 s each on 16 vCPUs (AMD EPYC, Intel Xeon).", "r²SCAN relaxation of the stack in our DFT code, 10 runs (218 atoms): 156 to 1,355 s each on 16 vCPUs (AMD EPYC, Intel Xeon)."]}